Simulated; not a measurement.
{"formula": "WRuPt4", "space_group": "C2/m", "property": "electric field gradients and quadrupole couplings", "method": {"name": "r²SCAN", "program": "dft", "known_error": "These runs use the DFT code's usual PAW data, as the ground state did."}, "notes": ["The gradients are for atoms at rest. Vzz is the tensor's principal value of largest size. A coupling is the size of eQVzz/h, for the isotope's tabulated quadrupole moment Q (Stone, IAEA, INDC(NDS)-0833, 2021). A site's number counts its element's sites in the structure's order.", "Spin–orbit coupling is left out, which can move the gradients at and beside W and Pt. In our tests it moved some heavy elements' by next to nothing, and Bi's in Bi₂Se₃ by over half.", "The gradients are those of the magnetic state, whose order, uneven filling of the orbitals or slight distortion can give a site a gradient or an asymmetry that the structure's symmetry forbids. Where it makes a site's atoms differ, the largest is given. An NQR line leaves out the hyperfine field of that order, which would split it."], "caution": "Some of these results are doubtful; see the notes after them.", "structure": {"cell": {"a": 4.798, "b": 8.28, "c": 4.791, "beta": 109.91}, "sites": [["W", "2a", 0, 0, 0], ["Ru", "2d", 0, 0.5, 0.5], ["Pt", "4g", 0, 0.3364, 0], ["Pt", "4h", 0, 0.1626, 0.5]], "relaxed_in": "r²SCAN", "starting_structure": "a calculated one from the Alexandria database"}, "values": {"sites": {"W": {"Vzz_1e21_V_per_m2": 4.51, "asymmetry": 0.76}, "Ru": {"Vzz_1e21_V_per_m2": -2.59, "asymmetry": 0.51, "isotope": "101Ru", "quadrupole_coupling_size_MHz": 28.8, "highest_NQR_line_MHz": 8.26}, "Pt1": {"Vzz_1e21_V_per_m2": 1.5, "asymmetry": 0.26, "Vzz_axis": "along b (along its bonds to Pt and W)"}, "Pt2": {"Vzz_1e21_V_per_m2": 2.95, "asymmetry": 0.27, "Vzz_axis": "along b (along its bonds to Pt and Ru)"}}}, "ground_state": {"method": "r²SCAN", "program": "dft", "energy_above_hull_meV_per_atom": 39, "magnetic_order": "ferromagnetic", "kind_of_order_is_decided_in_this_method": false}, "notes_on_the_results": {"notes": ["At Pt1, a coarser mesh of k-points changes the gradient by 7%.", "By Löwdin's projections in the DFT code, Pt1's d orbitals hold 8.89 electrons, and dxy + dx²−y² − (dxz + dyz)/2 − dz² is +0.04, with z along the axis of Vzz; Pt2's d orbitals hold 8.87 electrons, and dxy + dx²−y² − (dxz + dyz)/2 − dz² is +0.05, with z along the axis of Vzz. These counts move charge from anions to cations, so they compare only between sites with like neighbours, and to about 0.03 electron. A positive imbalance makes Vzz more positive, but uneven p orbitals, which aren't counted, often outweigh it.", "The gradient at Pt1 and Pt2 is what is left of large parts that cancel.", "At W and Ru, a coarser mesh of k-points may change the gradient by up to a quarter, or by 0.04 × 10²¹ V/m² where it is small.", "We haven't compared a gradient at W, Pt1 and Pt2 with measurement, so the known error doesn't cover it.", "The remaining notes are on the crystal's structure and ground state.", "The magnetic order is undecided, since the lowest states are too close to rank with confidence. DFT often gives a metal weak moments that the real one lacks, so this one's may not be real.", "The ground state leaves out spin–orbit coupling, which is strong on Ru, and can change or remove the moments, and with them the order and any gap.", "A further run with spin–orbit coupling ended with markedly other moments than the ground state's, which may or may not be the coupling's doing."]}, "run_times": {"this_property": ["r²SCAN single point with electric field gradients (6 atoms, 4,500 k-points, spin-polarised): 4.1 min on 16 vCPUs (Intel Xeon).", "r²SCAN single point with electric field gradients on a coarser k-mesh as a check (6 atoms, 13×13×13 k-mesh, spin-polarised): 94 s on 16 vCPUs (Intel Xeon).", "r²SCAN single point (6 atoms, 1,080 k-points, spin-polarised): 50 s on 16 vCPUs (AMD EPYC).", "Together these used 1.7 vCPU-hours."]}}